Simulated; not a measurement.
{"formula": "Ti2VIr5", "space_group": "Pbam", "property": "relaxed structure and formation energy", "method": {"name": "r²SCAN", "program": "dft", "known_error": "On alloys and other crystals with few anions or none in our tests, it missed measured formation enthalpies by 0.05 eV per atom and volumes by 1.5% on average. Its competing phases and elements may have used any of our builds. Put on one zero, their energies agreed within 0.13 meV per atom in nine of ten, but about one magnetic run in fifty ended in another state."}, "notes": ["A learned potential took the relaxation's first steps, and DFT finished it. No distortion of lower symmetry was looked for, except any that an order of spins or orbitals brings, so the crystal may be unstable against one.", "The values with spin–orbit coupling rest on a further run, with no atom moved. All the others leave it out.", "The hull is built from a list of measured and predicted phases of these elements, in the same method. Most of those were relaxed by a learned potential and then loosely by DFT, which in a few left the potential's cell as it was.", "In our tests the cohesive energies of 22 transition metals missed by 0.4 eV per atom on average, and a compound carries its elements' errors in proportion.", "The states at the Fermi level are averaged over about 0.1 eV.", "A label such as Ir1 counts that element's sites, in the structure's order.", "The formation energy is relative to ω-Ti (lower in r²SCAN than its usual form), bcc V and fcc Ir.", "Our list of phases has no other structure of this formula, so none was compared."], "structure": {"cell": {"a": 5.403, "b": 10.649, "c": 3.984}, "sites": [["Ti", "4g", 0.1855, 0.3589, 0], ["V", "2b", 0, 0, 0.5], ["Ir", "2d", 0, 0.5, 0.5], ["Ir", "4g", 0.2007, 0.1088, 0], ["Ir", "4h", 0.0578, 0.759, 0.5]], "relaxed_in": "r²SCAN", "before_relaxation": {"source": "a calculated one from the Alexandria database", "space_group": "Pbam", "cell": {"a": 5.444, "b": 10.748, "c": 3.993}, "sites": [["Ti", "4g", 0.1909, 0.3603, 0], ["V", "2b", 0, 0, 0.5], ["Ir", "2d", 0, 0.5, 0.5], ["Ir", "4g", 0.2064, 0.1108, 0], ["Ir", "4h", 0.0513, 0.7582, 0.5]]}}, "values": {"formation_energy_eV_per_atom": -0.783, "energy_above_hull_meV_per_atom": 9, "cohesive_energy_eV_per_atom": 6.99, "band_gap_eV": 0.0, "states_at_fermi_level_per_eV_per_atom": 0.53, "unenhanced_sommerfeld_coefficient_mJ_per_K2_per_mol_of_atoms": 1.24, "density_g_per_cm3": 16.05, "volume_Å3_per_atom": 14.33, "magnetic_order": "none", "formation_energy_with_spin_orbit_eV_per_atom": -0.774, "band_gap_with_spin_orbit_eV": 0.0, "states_at_fermi_level_with_spin_orbit_per_eV_per_atom": 0.56, "dimensions_of_bonding": 3, "is_polar": false, "nearest_neighbours_Å": {"V–Ir": 2.55, "Ti–Ir": 2.64}, "neighbours": {"Ti": "10 Ir at 2.64 to 2.80 Å and 2 V at 3.02 Å [cuboctahedron]", "V": "8 Ir (4 at 2.55, 2 at 2.59 and 2 at 2.70 Å) and 4 Ti at 3.02 Å [cuboctahedron]", "Ir1": "4 Ti at 2.69 Å, 2 V at 2.70 Å and 6 Ir (2 at 2.78 and 4 at 2.82 Å) [cuboctahedron]", "Ir2": "2 V at 2.55 Å, 4 Ti at 2.64 to 2.80 Å and 6 Ir (2 at 2.81, 2 at 2.82 and 2 at 2.87 Å)", "Ir3": "1 V at 2.59 Å, 4 Ti (2 at 2.65 and 2 at 2.70 Å) and 7 Ir at 2.71 to 2.87 Å [cuboctahedron]"}, "shortest_distances_of_other_pairs_Å": {"Ti–Ti": 3.56, "V–V": 3.98}, "lowest_mixture_of_other_formulas": [{"formula": "Ti3Ir5", "space_group": "Cmmm", "share_of_atoms": 0.5, "formation_energy_eV_per_atom": -0.89, "structure_is_from": "Alexandria"}, {"formula": "TiIr3", "space_group": "Pm-3m", "share_of_atoms": 0.25, "formation_energy_eV_per_atom": -0.782, "structure_is_from": "the Materials Project"}, {"formula": "VIr", "space_group": "Cmmm", "share_of_atoms": 0.25, "formation_energy_eV_per_atom": -0.605, "structure_is_from": "the Materials Project"}], "energy_above_that_mixture_meV_per_atom": 9}, "notes_on_the_results": {"notes": ["No lower state came from starting with parallel or opposed spins."]}, "run_times": {"relaxation_and_ground_state": ["The learned potential PET-OMat, first guess at the structure, which DFT may not use (16 atoms): 8 s on 4 vCPUs (Intel Xeon).", "r²SCAN single point, 2 runs (16 atoms): 36 s (192 k-points, light settings) and 48 s (48 k-points, spin-polarised) on 4 vCPUs (Intel Xeon).", "r²SCAN single point, 9 runs: from 8 s (16 atoms, 378 k-points) to 2.4 min (32 atoms, 96 k-points, spin-polarised, light settings) on 16 vCPUs, summing to 7.1 min.", "r²SCAN relaxation (16 atoms, 180 k-points, 7 steps): 15 s on 16 vCPUs (AMD EPYC).", "r²SCAN single point with band energies (16 atoms, 192 k-points, bands at 183 k-points): 20 s on 16 vCPUs (AMD EPYC).", "r²SCAN single point with density of states (16 atoms, 108 k-points, 864-point k-mesh for the density of states): 14 s on 16 vCPUs (AMD EPYC).", "r²SCAN+SOC single point with density of states (16 atoms, 108 k-points, 864-point k-mesh for the density of states): 50 s on 16 vCPUs (AMD EPYC).", "Together these used 2.4 vCPU-hours."]}}